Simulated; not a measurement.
{"formula": "Ca3Al2TiSi3O13F2", "space_group": "P-1", "property": "effective masses", "method": {"name": "r²SCAN without spin–orbit coupling or phonons, as the bare bands' conductivity masses, averaged over each edge's carriers at 300 K", "program": "The DFT code and BoltzTraP2 26.3.1", "known_error": "We have no test on bands as narrow as its holes', whose masses depend strongly on the functional, and whose real carriers often hop as small polarons, while in our tests the electrons' masses of 12 semiconductors were 8% off HSE06's."}, "notes": ["A carrier's mass is the harmonic mean over directions.", "The distance to the next band is the least at one k-point, among the states within 0.1 eV of the edge.", "A density-of-states mass gives the effective density of states at 300 K, and can lie under the conductivity mass where a band isn't parabolic.", "Values are capped at 50 mₑ. A heavier mass is only rough, and the interpolation's noise can make it far too light.", "Coordinates of k are in the reciprocal axes of the conventional cell.", "The remaining notes are on the crystal's structure and ground state.", "In a wide-gap oxide of Ti, V, Nb, Ta, Mo or W, the gap in r²SCAN is typically 0 to 15% below the measured edge of absorption, by our tests."], "structure": {"cell": {"a": 5.369, "b": 6.97, "c": 14.681, "alpha": 83.85, "beta": 87.11, "gamma": 75.56}, "sites": [["Ca", "2i", 0.1133, 0.4738, 0.7746], ["Ca", "2i", 0.2191, 0.1965, 0.5541], ["Ca", "2i", 0.4421, 0.142, 0.1128], ["Al", "2i", 0.3334, 0.1678, 0.335], ["Al", "2i", 0.3336, 0.6683, 0.3356], ["Ti", "1a", 0, 0, 0], ["Ti", "1c", 0, 0.5, 0], ["Si", "2i", 0.0882, 0.9767, 0.767], ["Si", "2i", 0.2476, 0.6871, 0.5611], ["Si", "2i", 0.4221, 0.6451, 0.1107], ["O", "2i", 0.004, 0.1853, 0.6998], ["O", "2i", 0.0421, 0.184, 0.4136], ["O", "2i", 0.0997, 0.2264, 0.0222], ["O", "2i", 0.1192, 0.0326, 0.8707], ["O", "2i", 0.1235, 0.1568, 0.2357], ["O", "2i", 0.2111, 0.5126, 0.1082], ["O", "2i", 0.2173, 0.6362, 0.4568], ["O", "2i", 0.2975, 0.4983, 0.914], ["O", "2i", 0.3285, 0.4791, 0.629], ["O", "2i", 0.3534, 0.8454, 0.039], ["O", "2i", 0.377, 0.8465, 0.7429], ["O", "2i", 0.4529, 0.7002, 0.2139], ["O", "2i", 0.4582, 0.8213, 0.5647], ["F", "2i", 0.2458, 0.4405, 0.3121], ["F", "2i", 0.4215, 0.8958, 0.3587]], "relaxed_in": "r²SCAN", "starting_structure": "a calculated one from the Materials Project"}, "values": {"electron_mass_mₑ": 2.1, "electron_masses_by_direction_mₑ": {"along b": 0.78, "normal to the bc plane": 7.9, "normal to the ab plane": "over 50"}, "electron_density_of_states_mass_mₑ": 3.4, "effective_density_of_conduction_states_at_300_K_per_cm3": 1.6e+20, "conduction_bottom_at": "Γ", "distance_to_the_next_conduction_band_eV": 0.04, "hole_mass_mₑ": 9.4, "hole_masses_by_direction_mₑ": {"at 12° from a": 5.5, "at 25° from b": 14, "at 9° from [1−11]": 15}, "hole_density_of_states_mass_mₑ": 8.3, "effective_density_of_valence_states_at_300_K_per_cm3": 6e+20, "valence_top_at": "near k = (0.11, 0.09, 0.21)", "distance_to_the_next_valence_band_eV": 0.01}, "ground_state": {"method": "r²SCAN", "program": "dft", "energy_above_hull_meV_per_atom": 4, "magnetic_order": "none"}, "notes_on_the_results": {"notes": ["Electrons, whose edge lies at Γ: 0.78 mₑ along b, 7.89 normal to the bc plane and over 80000 normal to the ab plane, with a harmonic mean of 2.13. Their density-of-states mass, with all bands and valleys, is 3.42 mₑ. At the edge's own wavevector, the next band lies 0.15 eV higher. Among the states within 0.1 eV of the edge, that vertical distance falls to about 0.04 eV."]}, "run_times": {"this_property": ["r²SCAN single point with band energies, 6 runs (48 atoms, 24 k-points): from 8 s (bands at 2 k-points) to 79 s (bands at 320 k-points) on 16 vCPUs (AMD EPYC), summing to 4.6 min.", "BoltzTraP2, band interpolation and Boltzmann transport (48 atoms, 14 bands, 565 irreducible k-points): 8 s on 4 vCPUs (AMD EPYC).", "Together these used 75 vCPU-minutes."]}}